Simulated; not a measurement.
{"formula": "CaCo2Si2", "space_group": "I4/mmm", "property": "shifts of the vibrations at Γ with pressure", "method": {"name": "harmonic modes at Γ, from force constants by perturbation theory in r²SCAN, in cells with 2% less and more volume, with the shape and atoms relaxed", "program": "The DFT code, with our own scripts for the modes and their slopes", "known_error": "In our only test on a metal, Sb, the slope was nearly twice the measured one, while in 14 insulators without moments, half of 62 measured slopes, all under 10 cm⁻¹ per GPa, were met within 0.4."}, "notes": ["A Grüneisen parameter is −d ln ν/d ln V, and a slope is that times the frequency over the bulk modulus, both at zero pressure and 0 K.", "In our tests on 20 non-magnetic metals in r²SCAN, 1.5 times the k-points along each axis changed the highest line's Grüneisen parameter by 3% or less in 18, and by 10 and 14% in the other two.", "In our tests, two codes' Grüneisen parameters differed by up to 0.15 for lines above 170 cm⁻¹, and mostly by up to 0.4 for those from 90 to 150, and none under 90 was compared.", "The k-points can move a metal's low modes far: in our tests a denser mesh raised one by half in one metal, and made a large imaginary one real in another."], "caution": "Some of these results are doubtful; see the notes after them.", "values": {"highest_mode_slope_cm-1_per_GPa": 3.8, "highest_mode_gruneisen_parameter": 1.1, "least_gruneisen_parameter_of_modes_from_50_cm-1": 0.85, "modes": [{"frequency_cm-1": 217, "symmetry": "Eu", "allowed_in": "infrared", "gruneisen_parameter": 1.82, "slope_cm-1_per_GPa": 3.4, "kinetic_energy_and_motion": "Ca 78%, Co 22%"}, {"frequency_cm-1": 218, "symmetry": "A2u", "allowed_in": "infrared", "gruneisen_parameter": 1.79, "slope_cm-1_per_GPa": 3.4, "kinetic_energy_and_motion": "Ca 81%, Co 16%"}, {"frequency_cm-1": 231, "symmetry": "Eg", "allowed_in": "Raman", "gruneisen_parameter": 0.85, "slope_cm-1_per_GPa": 1.7, "kinetic_energy_and_motion": "Co 70%, Si 30%"}, {"frequency_cm-1": 244, "symmetry": "B1g", "allowed_in": "Raman", "gruneisen_parameter": 1.22, "slope_cm-1_per_GPa": 2.6, "kinetic_energy_and_motion": "Co 100%"}, {"frequency_cm-1": 368, "symmetry": "A2u", "allowed_in": "infrared", "gruneisen_parameter": 1.0, "slope_cm-1_per_GPa": 3.2, "kinetic_energy_and_motion": "Si 70%, Co 29%; stretches Co–Si"}, {"frequency_cm-1": 373, "symmetry": "A1g", "allowed_in": "Raman", "gruneisen_parameter": 2.24, "slope_cm-1_per_GPa": 7.2, "kinetic_energy_and_motion": "Si 100%"}, {"frequency_cm-1": 398, "symmetry": "Eu", "allowed_in": "infrared", "gruneisen_parameter": 1.13, "slope_cm-1_per_GPa": 3.9, "kinetic_energy_and_motion": "Si 73%, Co 23%; stretches Co–Si"}, {"frequency_cm-1": 403, "symmetry": "Eg", "allowed_in": "Raman", "gruneisen_parameter": 1.1, "slope_cm-1_per_GPa": 3.8, "kinetic_energy_and_motion": "Si 70%, Co 30%; stretches Co–Si"}], "bulk_modulus_GPa": 116, "percent_change_of_axes_for_1_percent_of_volume": {"a": 0.24, "c": 0.51}}, "structure": {"cell": {"a": 3.865, "c": 9.891}, "sites": [["Ca", "2a", 0, 0, 0], ["Co", "4d", 0, 0.5, 0.25], ["Si", "4e", 0, 0, 0.3663]], "relaxed_in": "r²SCAN", "starting_structure": "a calculated one from the Materials Project"}, "ground_state": {"method": "r²SCAN", "program": "dft", "energy_above_hull_meV_per_atom": 0, "magnetic_order": "none"}, "notes_on_the_results": {"notes": ["If it's really a metal, free electrons largely hide the infrared lines.", "A separate calculation of its harmonic spectrum, by frozen waves, found no imaginary mode at its own wavevectors."]}, "run_times": {"this_property": ["r²SCAN relaxation in a fixed cell, 3 runs (5 atoms, 1,200 k-points): from 11 s (1 step) to 19 s (3 steps) on 4 vCPUs (Intel Xeon), summing to 44 s.", "r²SCAN relaxation in a fixed cell, 2 runs (5 atoms, 1,200 k-points): 4 s (3 steps) and 4 s (2 steps) on 16 vCPUs (AMD EPYC).", "r²SCAN DFPT Γ-point phonons with their ground state (5 atoms, 1,200 k-points): 72 s on 16 vCPUs (AMD EPYC).", "r²SCAN DFPT Γ-point phonons with their ground state, 2 runs (5 atoms, 1,200 k-points): 26 s each on one H100 GPU.", "Together these used 24 vCPU-minutes and 52 s of an H100."]}}